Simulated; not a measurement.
{"formula": "SrPtSn2Ge", "space_group": "I4mm", "property": "relaxed structure and formation energy", "method": {"name": "r²SCAN", "program": "our DFT code", "known_error": "On alloys and other crystals with few anions or none in our tests, it missed measured formation enthalpies by 0.05 eV per atom and volumes by 1.5% on average. Its competing phases and elements may have used one too. Put on one zero, their energies agreed within 0.13 meV per atom in nine of ten, but about one magnetic run in fifty ended in another state."}, "notes": ["A learned potential took the relaxation's first steps, and DFT finished it. No distortion of lower symmetry was looked for, except any that an order of spins or orbitals brings, so the crystal may be unstable against one.", "The values with spin–orbit coupling rest on a further run, with no atom moved. All the others leave it out. In our tests on six compounds, our DFT code and VASP differed by 0.01 eV per atom on average in the coupling's effect on the formation energy.", "The hull is built from a list of measured and predicted phases of these elements, in the same method. Most of those were relaxed by a learned potential and then loosely by DFT, which in a few left the potential's cell as it was.", "In our tests the cohesive energies of 22 transition metals missed by 0.4 eV per atom on average, and a compound carries its elements' errors in proportion.", "The states at the Fermi level are averaged over about 0.1 eV.", "Our list of phases has no other structure of this formula, so none was compared.", "r²SCAN puts grey tin, the reference for Sn, about 0.1 eV per atom too far below white tin, the metal (against the real difference in Mehl et al., arXiv:2010.07168). So a metal's formation energy can be about 0.1 eV too high for each Sn atom, as our fit to measured intermetallics also finds, with a wide scatter. That changes its energy above the hull only where elemental Sn is a competing phase."], "values": {"formation_energy_eV_per_atom": -0.654, "energy_above_hull_meV_per_atom": 0, "cohesive_energy_eV_per_atom": 4.23, "band_gap_eV": 0.0, "states_at_fermi_level_per_eV_per_atom": 0.26, "unenhanced_sommerfeld_coefficient_mJ_per_K2_per_mol_of_atoms": 0.61, "density_g_per_cm3": 8.14, "volume_Å3_per_atom": 24.2, "magnetic_order": "none", "formation_energy_with_spin_orbit_eV_per_atom": -0.644, "band_gap_with_spin_orbit_eV": 0.0, "states_at_fermi_level_with_spin_orbit_per_eV_per_atom": 0.25, "dimensions_of_bonding": 3, "is_polar": true, "nearest_neighbours_Å": {"Pt–Ge": 2.43, "Pt–Sn": 2.68, "Sr–Ge": 3.46}, "neighbours": {"Sr": "4 Ge at 3.46 Å, 8 Sn (4 at 3.54 and 4 at 3.65 Å) and 4 Pt at 3.67 Å", "Pt": "1 Ge at 2.43 Å, 4 Sn at 2.68 Å and 4 Sr at 3.67 Å", "Sn": "2 Pt at 2.68 Å, 2 Ge at 2.92 Å, 4 Sn at 3.34 Å and 4 Sr (2 at 3.54 and 2 at 3.65 Å) [distorted cuboctahedron]", "Ge": "1 Pt at 2.43 Å, 4 Sn at 2.92 Å and 4 Sr at 3.46 Å"}, "lowest_mixture_of_other_formulas": [{"formula": "SrPtSn3", "space_group": "I4mm", "share_of_atoms": 0.667, "formation_energy_eV_per_atom": -0.648, "structure_is_by_analogy": true}, {"formula": "SrPtGe3", "space_group": "I4mm", "share_of_atoms": 0.333, "formation_energy_eV_per_atom": -0.657, "structure_is_from": "the Materials Project"}], "energy_above_that_mixture_meV_per_atom": -3}, "structure": {"cell": {"a": 4.724, "c": 10.843}, "sites": [["Sr", "2a", 0, 0, 0], ["Pt", "2a", 0, 0, 0.3606], ["Sn", "4b", 0, 0.5, 0.243], ["Ge", "2a", 0, 0, 0.5843]], "relaxed_in": "r²SCAN", "before_relaxation": {"source": "a calculated one from the Open Quantum Materials Database", "space_group": "I4mm", "cell": {"a": 4.766, "c": 10.943}, "sites": [["Sr", "2a", 0, 0, 0], ["Pt", "2a", 0, 0, 0.3624], ["Sn", "4b", 0, 0.5, 0.2439], ["Ge", "2a", 0, 0, 0.5861]]}}, "notes_on_the_results": {"notes": ["The formation energy is relative to fcc Sr (ferromagnetic in r²SCAN, unlike the real metal; the moments lower it by about 8 meV per atom), fcc Pt, grey Sn and diamond Ge.", "The relaxed crystal is itself among the listed phases, one from OQMD.", "No moments survive from a start with parallel spins."]}, "run_times": {"relaxation_and_ground_state": ["The learned potential PET-MAD, first guess at the structure, which DFT may not use (5 atoms): 19 s on 4 vCPUs (AMD EPYC).", "Our DFT code, r²SCAN single point, 4 runs (5 atoms): from 9 s (256 k-points, light settings) to 21 s (864 k-points) on 4 vCPUs (AMD EPYC), summing to 51 s.", "Our DFT code, r²SCAN relaxation (5 atoms, 400 k-points, 5 steps): 20 s on 4 vCPUs (AMD EPYC).", "Our DFT code, r²SCAN relaxation (5 atoms, 864 k-points, 5 steps): 18 s on 16 vCPUs (AMD EPYC).", "Our DFT code, r²SCAN single point with band energies (5 atoms, 400 k-points, bands at 153 k-points): 25 s on 4 vCPUs (AMD EPYC).", "Our DFT code, r²SCAN single point with density of states (5 atoms, 147 k-points, 1,176-point k-mesh for the density of states): 15 s on 4 vCPUs (AMD EPYC).", "Our DFT code, r²SCAN+SOC single point with density of states (5 atoms, 147 k-points, 1,176-point k-mesh for the density of states): 23 s on 16 vCPUs (AMD EPYC).", "Together these used 20 vCPU-minutes."]}}